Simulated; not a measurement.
{"formula": "Cd2SnSiAs4", "space_group": "I-4", "property": "point defect", "of": {"defect": "C on As's site"}, "method": {"name": "HSE06 supercell at one k-point, with the atoms held where r²SCAN+rVV10 left them after a search in PBEsol, and corrected for its size", "program": "VASP 6.6.1, with our DFT code for the band gap and the permittivities, and pydefect 0.10.1 for the correction", "known_error": "Only two deep acceptors' levels were checked, which were 0.06 and 0.13 eV deeper than measured."}, "notes": ["Charges from +1 to −1 were calculated, in a supercell of 48 atoms whose images lie 11.1 Å apart. There, at one mean-value k-point, away from Γ, VASP relaxed eight defect structures with PBEsol, and then, with r²SCAN+rVV10, the best at each charge that the defect held. A relaxation stops, often at its first step in the second functional, once it is predicted to gain under 4 meV more in the first or 8 meV in the second, and that gain is counted. One that runs out of steps may have up to 50 meV left. The size correction (after Kumagai and Oba) uses a static permittivity of 15.1 to 15.3 by axis.", "Only the nearest neighbours are listed, so longer bonds may be left out.", "A shallow level's depth isn't the hybrid's own, since the model takes its mass and permittivity from the study in r²SCAN."], "caution": "Some of these results are doubtful; see the notes after them.", "structure": {"cell": {"a": 6, "c": 11.447}, "sites": [["Cd", "2a", 0, 0, 0], ["Cd", "2c", 0, 0.5, 0.25], ["Sn", "2b", 0, 0, 0.5], ["Si", "2d", 0, 0.5, 0.75], ["As", "8g", 0.2279, 0.2697, 0.6333]], "relaxed_in": "r²SCAN+rVV10", "starting_structure": "a calculated one, made by putting other elements into a structure from the Materials Project or the Crystallography Open Database and relaxing it with the learned potential PET-OMat"}, "values": {"host_band_gap_eV": 0.91, "stable_charges": [0, -1], "transition_levels": [{"charges": "0/-1", "above_valence_band_eV": 0.02, "below_conduction_band_eV": 0.9, "kind": "shallow acceptor"}]}, "ground_state": {"method": "r²SCAN+rVV10", "program": "our DFT code", "energy_above_hull_meV_per_atom": 2, "magnetic_order": "none"}, "notes_on_the_results": {"notes": ["VASP then ran HSE06 on two of the defect's structures and on the perfect cell, with the atoms held. Those are the states that were stable in r²SCAN or might become so, and the hybrid hasn't tested any other charge. The valence-band top is the perfect cell's highest level, moved by r²SCAN's step from its k-point to the true top, and the gap of 0.9 eV is HSE06's by our DFT code. These values leave out spin–orbit coupling, which narrows the ground state's gap by 0.07 eV.", "As the Fermi level rises through the gap, the defect's charge goes from 0 to −1. (0/−1) is shallow: no deeper state of its hole was found, and a hydrogen-like model with a calculated band mass of 0.28 free-electron masses binds it by roughly 0.017 eV. No positive state was found to be stable in the gap.", "Counting from the valence-band top, the study from r²SCAN+rVV10's energies, in the same gap, has (0/−1) shallow, about 0.017 eV from the valence-band top by a hydrogen-like model.", "At a charge of −1, it has 1 Si at 1.83 Å, 1 Sn at 2.18 Å and 2 Cd at 2.26 to 2.29 Å, where As had 1 Si at 2.36 Å, 1 Sn at 2.61 Å and 2 Cd at 2.63 to 2.66 Å.", "In HSE06 some of the charge is in a band at a charge of 0, so that state is left out.", "These further numbers aren't settled. A state at a charge of 0 isn't counted, since some of the charge is in a band. If it is counted, then by HSE06's own states, at 0 and −1, (0/−1) lies 0.02 eV above the valence-band top. The energy of so spread a hole depends on the cell. At its one k-point, the perfect crystal's highest filled level lies 0.26 eV below the valence-band top, and the hole gains up to 0.11 eV by exchange with itself.", "The remaining notes are on the crystal's structure and ground state.", "At its size, the gap in r²SCAN+rVV10 is typically 20 to 40% too narrow, by our tests, and can be under half the real one."]}, "run_times": {"this_property": ["Our DFT code, r²SCAN single point, 2 runs (8 atoms): 10 s (4×4×4 k-mesh) and 17 s (200 k-points) on 4 vCPUs (AMD EPYC).", "Our DFT code, r²SCAN single point with band energies, 3 runs (8 atoms, 5×5×5 k-mesh): from 9 s (bands at 4 k-points) to 34 s (bands at 97 k-points) on 4 vCPUs (AMD EPYC), summing to 54 s.", "Our DFT code, HSE06 single point with band energies (8 atoms, 75 k-points, bands at 3 k-points): 76 s on 16 vCPUs (AMD EPYC).", "Our DFT code, r²SCAN DFPT Γ-point phonons, permittivity and Born charges with their ground state (8 atoms, 200 k-points, further k-points of its own for the field's response): 2.5 min on 16 vCPUs (AMD EPYC).", "pydefect, finite-size charge corrections, 8 runs: 2 to 3 s each on 4 vCPUs, summing to 17 s.", "Its runs, timed or not, include those on the perfect crystal, and the semilocal search for the defect's structures."]}}